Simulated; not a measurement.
{"formula": "Co2Ge3S3", "space_group": "R-3", "property": "surface energy and band edges", "of": {"face": "(1 0 -1 1)", "terminations": ["Ge2S2, with GeS2 at 1.20 Å beneath it as cut", "GeS2, with Ge at 0.13 Å beneath it as cut"], "pattern": "2 of 2 that end so"}, "method": {"name": "r²SCAN on a slab, with HSE06 for the band edges that are marked so", "program": "dft", "known_error": "In our tests on ten faces, ionisation energies were on average 0.4 eV off in HSE06 and 0.8 in r²SCAN, and up to 1.1 and 1.7 too low (MgO), and seven faces' affinities 0.3 and 0.4 eV off on average, and up to 0.9 and 1.2; the surface energy is untested."}, "notes": ["The slab has no spin, so any moment that Co would take up at the face is left out.", "The band edges given are the crystal's own.", "Broken Ge–S bonds may be left dangling, and a face that rebonds can have a far lower energy and other band edges.", "The surface stress is rough: in our test on one face of a metal, it went from 0.8 to 1.9 N/m with the mesh and the thickness.", "The slab's two sides differ, so its energy and stress are their means, and any pair of numbers is in the order of the terminations.", "The slab is bare and stoichiometric. A learned potential (PET-OMat) chose its cut and starting positions, from which r²SCAN relaxed it, with its middle held. A reconstruction may have been missed."], "caution": "Some of these results are doubtful; see the notes after them.", "structure": {"cell": {"a": 11.304, "c": 13.877}, "sites": [["Co", "6c", 0, 0, 0.2447], ["Co", "18f", 0.0004, 0.4981, 0.7563], ["Ge", "18f", 0.0109, 0.8376, 0.3396], ["Ge", "18f", 0.0602, 0.4557, 0.6057], ["S", "18f", 0.0189, 0.8381, 0.8345], ["S", "18f", 0.0538, 0.4529, 0.1002]], "relaxed_in": "r²SCAN", "starting_structure": "a calculated one from the Materials Project", "slab": {"atoms": 96, "thickness_A": 24.0, "surface_cell": {"a": 8.0, "b": 8.0, "gamma": 90.1}}}, "values": {"mean_surface_energy_J_per_m2": 1.02, "ionisation_energy_eV": [4.99, 4.74], "electron_affinity_eV": [4.24, 3.99], "ionisation_energy_hse06_eV": [5.09, 4.85], "electron_affinity_hse06_eV": [3.9, 3.66], "work_function_eV": [5.0, 4.74], "mean_tensile_surface_stress_averaged_over_directions_N_per_m": 0.1, "outer_atoms_move_out_from_slab_middle_A": [{"S": 0.08, "Ge": {"least": -0.32, "greatest": 0.17}}, {"S": {"least": -0.23, "greatest": -0.03}, "Ge": -0.16}]}, "ground_state": {"method": "r²SCAN", "program": "dft", "energy_above_hull_meV_per_atom": 0, "magnetic_order": "none"}, "notes_on_the_results": {"notes": ["The slab has no gap, because its faces have states of their own or charge passes between them. Moments or a larger reconstruction could open a gap and lower the energy.", "The band edges in HSE06 rest on its gap for the crystal, of 1.19 eV. If this gap lies between the filled and the empty d levels of Co, HSE06 may overstate it, since in pyrite it sets such levels over 1 eV farther apart than GW does (Zhang and Jiang, 2021, Front. Chem. 9, 747972).", "HSE06 was run on a mesh that is coarse for a slab with no gap, so its band edges are less sure.", "The cut breaks 6.3 Ge–S (2.37 to 2.56 Å), 3.1 Co–Ge (2.29 to 2.32 Å) and 3.1 Co–S (2.24 to 2.27 Å) bonds per nm², for the two new faces together.", "Another cut of this face gives 1.04 J/m², as the mean of its two sides.", "The remaining notes are on the crystal's structure and ground state.", "At its size, the gap in r²SCAN is typically 20 to 40% too narrow, by our tests, and can be under half the real one."]}, "run_times": {"this_property": ["The learned potential PET-OMat, first guess at the structure, which DFT may not use (32 atoms): 10 s on 4 vCPUs (Intel Xeon).", "The learned potential PET-OMat, screening and relaxations of candidate slabs, 4 runs: from 2.1 min (at most 128 atoms, 1 face) to 7.5 min (at most 128 atoms, 13 faces) on 16 vCPUs (AMD EPYC), summing to 15 min.", "r²SCAN single point, 38 runs: from 20 s (32 atoms, 80 k-points) to 17 min (192 atoms, 20 k-points, cell with vacuum) on 16 vCPUs (AMD EPYC), summing to 2.4 h.", "r²SCAN relaxation in a fixed cell, 14 runs (cell with vacuum): from 61 s (64 atoms, 6 k-points, 7 steps) to 8.1 min (128 atoms, 12 k-points, 5 steps) on 16 vCPUs (AMD EPYC), summing to 47 min.", "r²SCAN relaxation in a fixed cell, 2 runs (192 atoms, 12 k-points, cell with vacuum, 7 steps): 8.6 to 9.3 min each on 32 vCPUs (AMD EPYC).", "r²SCAN single point with band energies, 6 runs: from 6 s (32 atoms, 54 k-points, bands at 1 k-point) to 24 min (192 atoms, 20 k-points, bands at 14 k-points, cell with vacuum) on 16 vCPUs (AMD EPYC), summing to 63 min.", "r²SCAN single point with band energies (32 atoms, 32 k-points, bands at 1 k-point): 18 s on 4 vCPUs (AMD EPYC).", "HSE06 single point with band energies (32 atoms, 32 k-points, bands at 1 k-point): 50 s on 32 vCPUs (AMD EPYC).", "HSE06 single point (32 atoms, 32 k-points): 4.5 min on 16 vCPUs (AMD EPYC).", "HSE06 single point, 4 runs (64 atoms, cell with vacuum): from 5.3 min to 7.2 min (both of those: 6 k-points) on 16 vCPUs (AMD EPYC), summing to 26 min.", "Together these used 89 vCPU-hours.", "These runs were for 6 cuts of its faces together."]}}